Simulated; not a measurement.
{"material": "amorphous Si₈₄Sc₁₆ oxynitride with 35% N", "family": "silicate, aluminate and oxynitride glasses", "design": {"Al": 0, "Mg": 0, "Sr": 0, "La": 0, "Y": 0, "Sc": 16, "Ta": 0, "Ti": 0, "nitrogen": 35}, "nominal_atomic_percent": {"Si": 31.89, "Sc": 6.07, "O": 40.32, "N": 21.71}, "method": "A learned potential (a NEP fitted to r²SCAN) cooled 16 melts of about 400 atoms from 4177 K at 7 K/ps in LAMMPS. Anions were kept from pairing in the melts, and any percentage of N in the name is of the anions. The densities and neighbours are the potential's, at 300 K, over the 16 that stayed amorphous. The mean coordination counts the anions around a cation, which lie within 2.75 Å of Sc and 2.1 Å of Si, or 0.1 Å more for nitrogen. The neighbours are counted in the same way. The rest are means over small cells, which the potential quenched faster. r²SCAN in the DFT code relaxed the atoms without spin, in a cell whose volume the potential had set, and HSE06 was run on the result. A gap lies between a cell's highest filled and lowest empty levels at Γ, so tail and defect states count. The formation energy is from the elements' crystals and O₂ and N₂ molecules, with no correction. The quench is many orders of magnitude faster than any real melt's, and the glass has no hydrogen or pores, so a deposited film may be denser or lighter. This composition may crystallise, unmix or lose nitrogen when it is really melted.", "check_against_measurements": {"summary": "This method's density was compared with 56 measurements on bulk silicate, aluminate and oxynitride glasses, of which 23 were new after the potential's last refit. It was 4% low on average and 11% low at worst, in the only glass with Ta, and a change between two glasses was off by 3.7% (root mean square). Only one glass had Ti, and every one with nitrogen also had Mg, Sr, Sc, Y or La. The number density is the same quantity over the known mean mass, so it has the same errors. No deposited film was compared, and nor was any gap, formation energy or coordination number.", "properties": {"density": {"bar": "met", "least_change_taken_as_resolved": "8%"}, "number density": {"bar": "met", "least_change_taken_as_resolved": "8%"}}}, "density_g_per_cm3": {"mean": 2.766, "standard_error": 0.01}, "atoms_per_nm3": {"mean": 78.651, "standard_error": 0.279}, "mean_coordination": {"mean": 4.227, "standard_error": 0.007}, "formation_energy_ev_per_atom": {"mean": -2.278, "standard_error": 0.013}, "r2scan_gap_ev": {"mean": 3.474, "standard_error": 0.089}, "hse06_gap_ev": {"mean": 4.571, "standard_error": 0.083}, "each_glass_density_g_per_cm3": [2.76, 2.754, 2.791, 2.789, 2.771, 2.788, 2.842, 2.765, 2.733, 2.73, 2.774, 2.835, 2.77, 2.74, 2.697, 2.723], "neighbours": {"Sc": {"O": {"number": 3.663, "distance_angstrom": 2.178}, "N": {"number": 1.746, "distance_angstrom": 2.242}}, "Si": {"O": {"number": 2.216, "distance_angstrom": 1.642}, "N": {"number": 1.786, "distance_angstrom": 1.732}}}, "small_cells": {"asked": 6, "relaxed": 6, "with_hse06": 6, "whose_relaxation_ended_early": 0, "with_crystalline_order": 0}, "run_times": ["a learned potential's quench at 7 K/ps in LAMMPS, 4 melts to a run, 4 runs (398 to 403 atoms): 4,019 to 4,262 s each on 4 vCPUs (AMD EPYC).", "a learned potential's quench of 6 small cells in LAMMPS (79 atoms): 271 s on 4 vCPUs (AMD EPYC).", "r²SCAN relaxation, 6 runs (79 to 82 atoms): 26 to 61 s each on 16 vCPUs (Intel Xeon).", "r²SCAN single point, 6 runs (79 to 82 atoms): 8 to 14 s each on 16 vCPUs (Intel Xeon).", "HSE06 single point, 6 runs (79 to 82 atoms): 26 to 41 s each on 16 vCPUs (AMD EPYC, Intel Xeon)."]}